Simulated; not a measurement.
{"formula": "W5Ge3", "space_group": "I4/mcm", "property": "Bader charges", "method": {"name": "r²SCAN, with Bader's analysis of the density", "program": "our DFT code", "known_error": "In our tests on over 100 crystals, our DFT code's and VASP's mean charges of an element differed by 0.01 e in the median, and by about 0.3 e at most, in perchlorates, where our DFT code's match a calculation with all the electrons."}, "notes": ["Sites are numbered by element in the order of the structure's list, and are given only where an element's atoms differ by 0.05 e or more.", "A Bader charge is not an oxidation state: in a salt it's usually smaller, and in an alloy it also counts how the atoms share the space.", "Our own script averages the atoms' charges, and gives any maximum of the density on a bond between two like atoms of a non-metal or metalloid to those atoms.", "Electrons between the atoms, as in an electride, count as an atom's unless the density has a maximum there.", "The values leave out spin–orbit coupling."], "caution": "The crystal's structure or ground state is in some doubt; see the notes after the results.", "values": {"mean_charges_e": {"W": 0.34, "Ge": -0.57}, "charges_of_unlike_sites_e": {"W1": 0.27, "W2": 0.36, "Ge1": -0.64, "Ge2": -0.54}, "mean_basin_volumes_Å3": {"W": 15.4, "Ge": 14.6}}, "structure": {"cell": {"a": 9.822, "c": 5.012}, "sites": [["W", "4b", 0, 0.5, 0.25], ["W", "16k", 0.075, 0.2303, 0], ["Ge", "4a", 0, 0, 0.25], ["Ge", "8h", 0.1695, 0.6695, 0]], "relaxed_in": "r²SCAN", "starting_structure": "a calculated one from the Materials Project"}, "ground_state": {"method": "r²SCAN", "program": "our DFT code", "energy_above_hull_meV_per_atom": 225, "magnetic_order": "none"}, "notes_on_the_results": {"notes": ["The remaining notes are on the crystal's structure and ground state.", "Learned potentials relaxed some other structures of this formula and put them higher, and DFT didn't calculate them, so one may still be lower."]}, "run_times": {"this_property": ["Our DFT code, r²SCAN single point with Bader charges (16 atoms, 360 k-points): 52 s on 4 vCPUs (AMD EPYC)."]}}